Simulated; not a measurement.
{"formula": "TlSnSbBr6", "space_group": "P4_2nm", "property": "electric field gradients and quadrupole couplings", "method": {"name": "r²SCAN+rVV10", "program": "dft", "known_error": "In our tests on 74 crystals, 83 quadrupole couplings of various elements lay typically 10% from the measured ones, and within 25% four times in five, though small ones can be far off."}, "notes": ["The gradients are for atoms at rest. Vzz is the tensor's principal value of largest size. A coupling is the size of eQVzz/h, for the isotope's tabulated quadrupole moment Q (Stone, IAEA, INDC(NDS)-0833, 2021). A site's number counts its element's sites in the structure's order.", "Spin–orbit coupling is left out, which can move the gradients at and beside Tl, Sn and Sb. In our tests it moved some heavy elements' by next to nothing, and Bi's in Bi₂Se₃ by over half.", "We haven't compared a gradient at Tl with measurement, so the known error doesn't cover it.", "The remaining notes are on the crystal's structure and ground state.", "Without spin–orbit coupling, the gap in r²SCAN+rVV10 of a halide of Tl or Pb is typically about 10% too narrow.", "With spin–orbit coupling a gap in r²SCAN+rVV10 is usually too narrow, so it needn't be nearer the real one than the gap without."], "structure": {"cell": {"a": 7.191, "c": 12.819}, "sites": [["Tl", "2a", 0, 0, 0], ["Sn", "2a", 0, 0, 0.3264], ["Sb", "2a", 0, 0, 0.6662], ["Br", "4c", 0.1827, 0.1827, 0.5006], ["Br", "4c", 0.2101, 0.2101, 0.8113], ["Br", "4c", 0.2267, 0.2267, 0.1758]], "relaxed_in": "r²SCAN+rVV10", "starting_structure": "a calculated one from the Alexandria database"}, "values": {"sites": {"Tl": {"Vzz_1e21_V_per_m2": 3.18, "asymmetry": 0.37}, "Sn": {"Vzz_1e21_V_per_m2": -1.63, "asymmetry": 0.34}, "Sb": {"Vzz_1e21_V_per_m2": -4.35, "asymmetry": 0.48, "isotope": "121Sb", "quadrupole_coupling_size_MHz": 57.1, "highest_NQR_line_MHz": 16.5}, "Br1": {"Vzz_1e21_V_per_m2": -23.0, "asymmetry": 0.64, "Vzz_axis": "at right angles to c", "isotope": "79Br", "quadrupole_coupling_size_MHz": 172, "highest_NQR_line_MHz": 91.5}, "Br2": {"Vzz_1e21_V_per_m2": 30.8, "asymmetry": 0.54, "Vzz_axis": "at 15° to its shortest bond (to Sb)", "isotope": "79Br", "quadrupole_coupling_size_MHz": 230, "highest_NQR_line_MHz": 120}, "Br3": {"Vzz_1e21_V_per_m2": 31.3, "asymmetry": 0.44, "Vzz_axis": "towards a neighbouring Sb", "isotope": "79Br", "quadrupole_coupling_size_MHz": 233, "highest_NQR_line_MHz": 120}}}, "ground_state": {"method": "r²SCAN+rVV10", "program": "dft", "energy_above_hull_meV_per_atom": 81, "magnetic_order": "none"}, "notes_on_the_results": {"notes": ["By Löwdin's projections, Br1's p orbital along the axis of Vzz holds 1.94 electrons, and the two across it 1.69 each on average; Br2's p orbital along the axis of Vzz holds 1.59 electrons, and the two across it 1.88 each on average; Br3's p orbital along the axis of Vzz holds 1.58 electrons, and the two across it 1.89 each on average. These counts move charge from anions to cations, so they compare only between sites with like neighbours, and to about 0.03 electron. In our tests such counts followed large changes of a gradient, but not always those of about 10%."]}, "run_times": {"this_property": ["r²SCAN+rVV10 single point with electric field gradients (18 atoms, 64 k-points): 50 s on 4 vCPUs (Intel Xeon).", "r²SCAN+rVV10 single point (18 atoms, 64 k-points): 54 s on 4 vCPUs (Intel Xeon).", "Together these used 6.9 vCPU-minutes."]}}